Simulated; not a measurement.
{"formula": "(NH4)2SrFe(CN)6·2H2O", "space_group": "C2/c", "property": "band gap under pressure", "method": {"name": "r²SCAN+rVV10, from cells of slightly less and more volume with the shape and atoms relaxed, at 0 K", "program": "dft", "known_error": "In our tests of r²SCAN on nine mostly stiff crystals without moments, the gap's dE/d ln V was on average 1.0 eV from the measured one and its dE/dP 7 meV per GPa, though a soft crystal's error per GPa can be many times that."}, "notes": ["The remaining notes are on the crystal's structure and ground state.", "The gap in r²SCAN+rVV10 is typically 20 to 30% too narrow, by our tests."], "caution": "Some of these results are doubtful; see the notes after them.", "structure": {"cell": {"a": 12.103, "b": 7.413, "c": 15.05, "beta": 106.61}, "sites": [["Sr", "4e", 0, 0.2341, 0.25], ["Fe", "4c", 0.25, 0.25, 0], ["C", "8f", 0.138, 0.0868, 0.935], ["C", "8f", 0.1543, 0.3198, 0.0726], ["C", "8f", 0.1876, 0.4335, 0.9145], ["O", "8f", 0.1913, 0.0635, 0.2538], ["N", "8f", 0.0675, 0.0159, 0.3953], ["N", "8f", 0.0984, 0.3685, 0.1201], ["N", "8f", 0.1107, 0.2423, 0.5738], ["N", "8f", 0.1549, 0.449, 0.3614], ["H", "8f", 0.0594, 0.1545, 0.5976], ["H", "8f", 0.0891, 0.2274, 0.5032], ["H", "8f", 0.0969, 0.3739, 0.5907], ["H", "8f", 0.1959, 0.2077, 0.6021], ["H", "8f", 0.2292, 0.0254, 0.7994], ["H", "8f", 0.237, 0.0644, 0.2104]], "relaxed_in": "r²SCAN+rVV10", "starting_structure": "a measured one from the Crystallography Open Database"}, "values": {"gap_slope_with_pressure_meV_per_GPa": null, "gap_slope_with_log_volume_eV": null, "least_direct_gap_slope_with_log_volume_eV": -0.31, "hydrostatic_bulk_modulus_GPa": 37.1}, "ground_state": {"method": "r²SCAN+rVV10", "program": "dft", "energy_above_hull_meV_per_atom": 127, "band_gap_eV": 4.65, "magnetic_order": "none"}, "notes_on_the_results": {"notes": ["With 2% less and more volume (steps of 0.02 in ln V), and the shape and atoms relaxed, the pressure changes by +0.78 and −0.71 GPa, which is a bulk modulus of 37.1 GPa. Each 1% of volume changes a by 0.35%, b by 0.29% and c by 0.39%, and the angles too.", "The r²SCAN+rVV10 gap changes by +45 meV when squeezed and by −60 meV when stretched. Those make no single slope. The squeezed side alone gives a dE/d ln V of −2.23 eV and the stretched side −2.99, and neither counts as a result.", "The least direct gap changes by +5 meV when squeezed and by −8 meV when stretched, so its dE/d ln V is −0.31 eV and its dE/dP is 8.4 meV per GPa.", "A slope of under 1 eV in the volume is within the method's error, so even its sign is unsure."]}, "run_times": {"this_property": ["r²SCAN+rVV10 relaxation in a fixed cell, 7 runs (60 atoms, 60 k-points): from 22 s (1 step) to 3.0 min (5 steps) on 16 vCPUs, summing to 7.8 min.", "r²SCAN+rVV10 single point with band energies, 3 runs (60 atoms, bands at 27 k-points): from 15 s (15 k-points) to 18 s (18 k-points) on 16 vCPUs (AMD EPYC), summing to 50 s.", "Together these used 2.3 vCPU-hours."]}}